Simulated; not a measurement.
{"formula": "BaY2S4", "space_group": "Pnma", "property": "core-level shift in X-ray photoemission", "of": {"line": "Y 3d", "reference": "yttrium, in space group 194"}, "method": {"name": "r²SCAN without spin–orbit coupling, with a core electron taken out of one atom in a supercell of 84 atoms, and the valence electrons relaxed (ΔSCF). Our own script subtracts the reference crystal's result", "program": "VASP 6.6.1, with our DFT code and pydefect 0.10.1 for a charged supercell's images", "known_error": "In our tests on 31 lines of mostly covalent crystals with a gap and no oxygen or halogen, it missed the measured shifts by 0.3 eV on average, usually too high, and by about 0.9 in diamond, AlN and ZnS, while in ionic oxides most shifts were about 1 eV too high."}, "notes": ["The hole leaves the supercell charged. The screening part includes a correction of +0.29 eV for its periodic images, with the electrons' permittivity of 5.3 to 5.6 that our DFT code gives in r²SCAN.", "Counted from the valence band's top, as the known error's measurements of such crystals are too, a shift tells as much of that top as of the atom's charge. Counted from the Fermi level, as most spectra are, the line would lie higher by up to that top's real distance from the conduction band. The top is r²SCAN's, whose error differs between kinds of state, so a small shift between two crystals with unlike tops may be the functional's.", "The sites of Y are numbered as the structure lists them, and a value without a site is the mean over its atoms.", "A positive shift is a higher binding energy than the reference's. The initial-state part is from the level's depth in the ground state, and the screening part is positive where the hole is screened less well than in the reference. Satellites, vibrations and surfaces are left out.", "The level's depth is from the crystal's own cell, and the screening part from two runs of the supercell with the same settings, with the hole and without. There the hole's atom is a species of its own, and the others may have softer PAW files.", "The reference was calculated at its measured structure.", "The remaining notes are on the crystal's structure and ground state.", "The gap in r²SCAN+rVV10 is typically 20 to 30% too narrow, by our tests."], "values": {"binding_energy_from_the_valence_band_top_eV": 156.18, "binding_energy_shift_eV": 0.38, "initial_state_part_eV": -1.17, "screening_part_eV": 1.54, "binding_energy_from_the_valence_band_top_by_site_eV": {"Y1": 156.27, "Y2": 156.08}, "binding_energy_shift_by_site_eV": {"Y1": 0.47, "Y2": 0.28}, "initial_state_part_by_site_eV": {"Y1": -1.06, "Y2": -1.27}, "screening_part_by_site_eV": {"Y1": 1.53, "Y2": 1.55}, "counted_from": "the valence band's top", "reference_counted_from": "the Fermi level"}, "structure": {"cell": {"a": 12.217, "b": 4.031, "c": 14.492}, "sites": [["Ba", "4c", 0.2424, 0.25, 0.1618], ["Y", "4c", 0.0678, 0.25, 0.3916], ["Y", "4c", 0.0788, 0.25, 0.8984], ["S", "4c", 0.0818, 0.25, 0.5774], ["S", "4c", 0.2925, 0.25, 0.8358], ["S", "4c", 0.3748, 0.25, 0.5234], ["S", "4c", 0.478, 0.25, 0.283]], "relaxed_in": "r²SCAN+rVV10", "starting_structure": "a calculated one from the Materials Project"}, "ground_state": {"method": "r²SCAN+rVV10", "program": "our DFT code", "energy_above_hull_meV_per_atom": 0, "magnetic_order": "none"}, "run_times": {"this_property": ["Our DFT code, r²SCAN DFPT permittivity and Born charges with their ground state (28 atoms, 24 k-points, further k-points of its own for the field's response): 65 s on 16 vCPUs (AMD EPYC).", "pydefect, image-charge correction: 3 s on 4 vCPUs (AMD EPYC).", "Its runs, timed or not, include those on its reference."]}}